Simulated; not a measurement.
{"title": "Bi (adatom) + Si (top layer) → Bi (top layer) + Si (adatom), on Si(001)-2×1, strained by +3.0% in its plane, with its path", "sort": "an adatom's exchange into the top layer", "process": "epitaxy on Si from the vapour, or its doping, pretreatment or contamination", "equation": "Bi (adatom) + Si (top layer) → Bi (top layer) + Si (adatom)", "surface": "Si(001)-2×1, strained by +3.0% in its plane: rows of dimers, eight to a cell. It is clean. Before the step it holds one adatom, in the lowest place that was found outside the top layer. The displaced atom ends wherever the lowest path that was found leaves it, which needn't be its own lowest place.", "series": [{"series": "an adatom's exchange into the top layer, as the dopant changes (crystal: Si; face: (001)-2×1; cover: none; strain: strained by +3.0% in its plane)", "what_changes": "the dopant", "here": "Bi"}, {"series": "an adatom's exchange into the top layer, as the strain changes (dopant: Bi; crystal: Si; face: (001)-2×1; cover: none)", "what_changes": "the strain", "here": "strained by +3.0% in its plane"}], "method": {"slab": "The slab has 7 atomic layers, and was built, before its strain, at the bulk's r²SCAN+rVV10 lattice constants. Its lowest two layers are held, as is the underside's ending of H. The top's reconstruction and cover were chosen, and weren't tested against others. For this record DFT relaxed all but the 64 held atoms of the slab's 145 (BiSi₁₁₂H₃₂), in a periodic cell of 15.84 by 15.84 Å at 90° (2.51 nm²) that is 25 Å high.", "dft": "Plane-wave PAW DFT in our DFT code, with a cutoff of 510 eV (around which the plane waves fade out), the single k-point (0.25, 0.25), Gaussian smearing of 0.02 eV and a dipole correction. Structures were converged on r²SCAN+rVV10's own forces, to 0.03 eV/Å unless a doubt says otherwise, by our optimiser, in which a learned potential only chooses the next point. Each energy is then a single point with a search for lower electronic states, magnetic ones included. The values in HSE06-D3(BJ), rev-vdW-DF2 and RPBE are such single points on r²SCAN+rVV10's structures, and not those methods' own minima or saddles. RPBE has no dispersion term, so can put a state that dispersion binds, as it does a large adsorbed molecule, far too high.", "search": "Paths were searched with the potential PET-MAD (PET-MAD-S 1.6, learned from r²SCAN without spin), with D3(BJ) added. It relaxed 48 chains of images to 8 given ends, and found 47 paths, repeats included. 4 of the lowest paths were then tried in DFT. A path, or another reaction altogether, may exist.", "zero_point_terms": "They are harmonic, from the vibrations of 5 atoms at and around the reacting bonds, with all the others held. Each is for r²SCAN+rVV10's own states, and needn't suit a method whose value is between others. "}, "known_errors": ["This sort of step hasn't been checked against measurements. Where 17 of our saddles' energies from the gas were set against experiments, mostly for small molecules on silicon and metals, r²SCAN+rVV10 was off by 0.38 eV on average (70% of their mean size), and too low in 16. On the same structures the error was 0.30 eV (55%) in rev-vdW-DF2, 0.28 eV (51%) in RPBE.", "In 94 random steps of this kind, a second search with two to four times the tries found a path more than 0.1 eV lower, or one with no barrier, in 6, where barriers averaged 1.0 eV. Six slower ones hadn't ended, and neither search can find a mechanism that wasn't among its routes.", "On our structures, mostly of non-metals, VASP's single points repeated 133 of r²SCAN+rVV10's barriers to 0.008 eV on average (1% of their mean size), and 159 reaction energies to 0.012 eV (1%). A finer k-mesh moved such values by under 0.01 eV on average (under 1%), and by 0.17 eV at most.", "Energies are electronic ones, extrapolated to no smearing, with no zero-point, thermal or entropy terms and no spin–orbit coupling. They hold for this slab and coverage, and the slab's size wasn't varied for this case."], "doubts": ["Some of these results are doubtful; see the notes after them."], "reacting_bonds": {"where_the_product's_search_began": "the Bi adatom takes a top Si atom's place, and pushes it out onto the surface"}, "outcome": "No path for this step was found, so the barrier is unknown. One search ended thus: “The search hadn't ended after 326 DFT calculations.” The surface after the step is the product that the potential put first, relaxed by DFT. The lowest product found is another.", "values": [{"quantity": "barrier", "definition": "No path was found.", "eV": null}, {"quantity": "reaction energy", "definition": "The energy of the surface after the step less that of the surface before the step. It's negative where the step releases energy.", "eV": {"r²SCAN+rVV10": -0.12, "HSE06-D3(BJ)": 0.04, "rev-vdW-DF2": 0.41, "RPBE": 0.58}, "agreement": "The slab's 3 methods with dispersion disagree on the sign, and span 0.53 eV, or 442% of r²SCAN+rVV10's value. RPBE, without dispersion, has the opposite sign to r²SCAN+rVV10.", "zero_point_term_to_add_eV": {"r²SCAN+rVV10": -0.01}}, {"quantity": "reaction energy to the lowest product found", "definition": "The same equation's energy, to the lowest product found, which DFT relaxed from a like state that this or another case had reached on the same face. This case's series take this value. In it Si7 is bonded to Si2, Si6 and Si18; Bi145 is bonded to Si19, Si23 and Si8.", "eV": {"r²SCAN+rVV10": -0.21, "HSE06-D3(BJ)": -0.17, "rev-vdW-DF2": -0.12, "RPBE": 0.02}, "agreement": "The slab's 3 methods with dispersion agree on the sign, and span 0.09 eV, or 43% of r²SCAN+rVV10's value."}], "notes": ["HSE06-D3(BJ)'s values are less sure, since the program warned of the surface before the step (dispersion reference change).", "rev-vdW-DF2's values are less sure, since the program warned of the surface after the step (changed order, unconfirmed state).", "RPBE's values are less sure, since the program warned of the surface before the step and the surface after the step (changed order, unconfirmed state)."], "states": {"about": "All of these are r²SCAN+rVV10's, unless a key names another method. An atom's number is its place in the cell, and a bonded neighbour is any atom within about 1.3 times the sum of the covalent radii, which at a saddle can be a mere contact. Energies count from the surface before the step, with any arriving gas far away. Bader's charges are left out where their basins were doubtful, and on a slab with covalent bonds between like atoms, where their signs can mislead. Löwdin's are on another scale, and are too positive by the electrons that their orbitals miss, as their mean shows. Atoms' moments are Hirshfeld's. A slab's gap and edges are those of the whole thin slab at its k-points, surface states and underside included, so they aren't the material's own. Those points omit Γ, so they can overstate even the slab's gap, and serve only to compare states. The dipole is the whole cell's, and is positive where its positive end is on top.", "in_order": [{"state": "the surface before the step", "is": "a minimum", "energy_eV": 0.0, "bonded_neighbours_Å": {"Si8": "Si7 2.36, Si20 2.38, Si24 2.38, Bi145 2.68", "Bi145": "Si7 2.66, Si8 2.68"}, "loewdin_charges_e": {"Si8": -0.01, "Bi145": 0.19, "mean of all atoms": 0.04}, "moments_muB": {"cell": 1.0, "Bi145": 0.83, "Si13": 0.44, "Si14": -0.34}, "gap_eV": {"r²SCAN+rVV10": 0.39, "HSE06-D3(BJ)": 0.64}, "band_edges_from_the_vacuum_eV": {"r²SCAN+rVV10": {"highest_filled": -4.93, "lowest_empty": -4.53}, "HSE06-D3(BJ)": {"highest_filled": -5.02, "lowest_empty": -4.38}}, "dipole_e_Å": 0.0}, {"state": "the surface after the step", "is": "a minimum", "energy_eV": -0.12, "bonded_neighbours_Å": {"Si8": "Si3 2.37, Si7 2.38, Si19 2.43", "Bi145": "Si20 2.70, Si24 2.70, Si7 2.74"}, "loewdin_charges_e": {"Si8": -0.02, "Bi145": 0.17, "mean of all atoms": 0.04}, "moments_muB": {"cell": -1.0, "Si4": -0.56, "Si1": -0.45, "Si2": 0.45, "Si5": 0.45}, "gap_eV": {"r²SCAN+rVV10": 0.63, "HSE06-D3(BJ)": 0.91}, "band_edges_from_the_vacuum_eV": {"r²SCAN+rVV10": {"highest_filled": -4.94, "lowest_empty": -4.31}, "HSE06-D3(BJ)": {"highest_filled": -5.06, "lowest_empty": -4.15}}, "dipole_e_Å": 0.01, "other_bonds_since_the_reactants": "Si3–Si8, Si8–Si19, Si20–Bi145 and Si24–Bi145 formed, and Si8–Si20, Si8–Si24 and Si8–Bi145 parted"}]}, "structures": {"about": "Positions in Å of the reacting groups and the atoms that hold them, with the vacuum along +z. The slab is periodic in its plane, so two bonded atoms may be printed a cell apart. The minima and saddles are r²SCAN+rVV10's.", "the surface before the step": "Si3 8.95 -0.04 14.33; Si7 8.79 3.96 14.68; Si8 11.15 3.96 14.64; Si19 8.03 1.99 13.59; Si20 11.75 1.91 13.61; Si24 11.76 6.02 13.61; Bi145 9.98 3.97 17.06", "the surface after the step": "Si3 8.72 0.16 14.80; Si7 8.65 3.75 14.87; Si8 7.40 1.91 15.71; Si19 7.97 1.98 13.36; Si20 11.82 1.94 13.56; Si24 11.78 5.95 13.60; Bi145 11.35 3.91 15.33"}, "notes_on_the_results": {"doubts": ["In at least one state a bare dimer is flat, with opposed spins, where the clean face's are buckled. ", "The program warned of the lowest product in HSE06-D3(BJ) (dispersion reference change).", "The program warned of the electronic state or energy of the surface after the step (changed order)."]}, "run_times": ["relaxations with the learned potential PET-MAD and D3(BJ), 5 runs (145 atoms): 70 to 250 s each on 8 vCPUs (AMD EPYC, Intel Xeon).", "r²SCAN+rVV10 relaxation in our DFT code, with the learned potential PET-MAD choosing the steps, 9 runs (145 atoms): 228 to 2,285 s each on 16 vCPUs (AMD EPYC, AMD EPYC 9755, Intel Xeon).", "r²SCAN+rVV10 single point in our DFT code, with a search for lower electronic states, 9 runs (145 atoms): 455 to 1,386 s each on 16 vCPUs (AMD EPYC, AMD EPYC 9755, Intel Xeon 6975P-C).", "search for the step's paths with the learned potential PET-MAD and D3(BJ), 2 runs (145 atoms): 4,181 to 12,028 s each on 16 vCPUs (AMD EPYC, Intel Xeon).", "r²SCAN+rVV10 search for saddles and their ends in our DFT code, with the learned potential PET-MAD choosing the steps, 2 runs (145 atoms): 41,871 to 54,167 s each on 16 vCPUs (AMD EPYC, Intel Xeon).", "search for the lowest product with the learned potential PET-MAD and D3(BJ) (145 atoms): 109 s on 16 vCPUs (AMD EPYC).", "rev-vdW-DF2 single point in our DFT code, with a search for lower electronic states, 3 runs (145 atoms): 294 to 699 s each on 16 vCPUs (AMD EPYC, AMD EPYC 9755, Intel Xeon).", "RPBE single point in our DFT code, with a search for lower electronic states, 3 runs (145 atoms): 262 to 831 s each on 16 vCPUs (AMD EPYC 9755, Intel Xeon 6975P-C).", "HSE06-D3(BJ) single point in our DFT code, with a search for lower electronic states, 3 runs (145 atoms): 35 to 42 s each on one H100.", "r²SCAN+rVV10 force constants by finite differences in our DFT code, 2 runs (145 atoms): 2,393 to 4,267 s each on 16 vCPUs (AMD EPYC 9755, Intel Xeon 6975P-C)."]}